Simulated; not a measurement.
{"formula": "LaRhF6", "space_group": "R-3", "property": "orbital make-up of the electronic states", "method": {"name": "r²SCAN, with Löwdin's projections of the states", "program": "our DFT code", "known_error": "In our tests on 61 crystals, our DFT code and VASP agreed within 0.05 eV on a centre and 1 point on a share nine times in ten, but another choice of orbitals often changes a share by 10 to 60% of itself, and typically moves a centre by 0.1 eV, or by 0.3 for an early metal's d and 0.7 for a metal's p."}, "notes": ["Our DFT code projects the states on free atoms' orbitals, made orthogonal by Löwdin's method, and our own script averages over energy, so counts and shares are approximate.", "A shell's centre is the mean energy of the middle 80% of its filled states, over all its element's atoms, and its marks are the means around their 10% and 90% points. Its count includes its share of the bonds, so a formally empty shell has one too.", "What a shell has below the lowest energy that is counted, as in the 2s bands of N, O and F, is left out, so its count can be short.", "Energies are from the valence-band top, and states are counted down to −12 eV. A shell may have gaps between its marks, so its centre is a mean and needn't be a level. Weight in a distant band can pull a mark far out, and the centre too.", "The shares of the highest filled and the lowest empty state are means over any states that are degenerate with them. Those within 0.3 eV can differ, since a flatter band nearby can outweigh that state.", "The rest of the states lies in shells that aren't named, such as most elements' outer s, or in no orbital, as between the atoms. Most metals' empty p shells aren't projected on, so their neighbours' counts and shares take in part of that weight.", "The d shell of La is wide enough to take in part of the neighbours' states, so its weight in the filled states can be too high.", "The f shell of La is empty in the free atom, so its count is mixed in from other states, and its weight in the filled states depends much on the projection.", "r²SCAN puts the empty f levels of La too low, so their share of the lowest empty states can be too high.", "The remaining notes are on the crystal's structure and ground state.", "In our tests on compounds of Rh, Ir, Pd, Pt or Au with oxygen or a halogen, the gap in r²SCAN was typically 30 to 50% narrower than HSE06's, which may itself be too wide."], "values": {"filled_shells": {"La 5d": {"electrons_per_atom": 0.8, "centre_eV": -4.73, "lower_mark_eV": -6.2, "upper_mark_eV": -2.3}, "La 4f": {"electrons_per_atom": 0.2, "centre_eV": -3.84, "lower_mark_eV": -5.4, "upper_mark_eV": -1.2}, "Rh 4d": {"electrons_per_atom": 7.0, "centre_eV": -1.73, "lower_mark_eV": -5.9, "upper_mark_eV": 0.0}, "F 2p": {"electrons_per_atom": 5.5, "centre_eV": -4.15, "lower_mark_eV": -5.7, "upper_mark_eV": -2.8}}, "shares_within_0.3_eV_of_the_valence_band_top_percent": {"Rh 4d": 75, "F 2p": 22, "La 5d": 1, "the rest": 1}, "shares_within_0.3_eV_of_the_conduction_band_bottom_percent": {"Rh 4d": 64, "F 2p": 23, "La 5d": 4, "La 4f": 3, "the rest": 6}, "shares_of_the_highest_filled_state_percent": {"Rh 4d": 73, "F 2p": 25, "La 4f": 1, "the rest": 1}, "shares_of_the_lowest_empty_state_percent": {"Rh 4d": 65, "F 2p": 20, "La 5d": 9, "the rest": 7}}, "structure": {"cell": {"a": 5.312, "c": 15.216}, "sites": [["La", "3a", 0, 0, 0], ["Rh", "3b", 0, 0, 0.5], ["F", "18f", 0.0406, 0.3617, 0.2439]], "relaxed_in": "r²SCAN", "starting_structure": "a calculated one, made by putting other elements into a structure from the Materials Project or the Crystallography Open Database and relaxing it with the learned potential PET-OMat"}, "ground_state": {"method": "r²SCAN", "program": "our DFT code", "energy_above_hull_meV_per_atom": 91, "magnetic_order": "none"}, "run_times": {"this_property": ["Our DFT code, r²SCAN single point with density of states (8 atoms, 6×6×6 k-mesh, 13×13×13 k-mesh for the density of states): 9 s on 16 vCPUs (AMD EPYC)."]}}